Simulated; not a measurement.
{"formula": "LaAgGa3", "space_group": "I4mm", "property": "plasma frequency and Fermi velocity", "method": {"name": "r²SCAN", "program": "The DFT code and BoltzTraP2 26.3.1", "known_error": "In our tests on 28 metals, its plasma frequencies missed the measured ones by 13% in the median and were mostly too high, most of all in the magnets Fe and FeSn, at 1.7 and 2.6 times the measured."}, "notes": ["BoltzTraP2 interpolated the bands from 180 irreducible k-points. The sums over the Fermi surface are at 300 K, without spin–orbit coupling. The plasma frequency is Drude's, unscreened. All electrons are taken to have one mean free path λ, which isn't calculated. Correlations that make electrons heavier are left out."], "values": {"plasma_frequency_eV": 4.29, "rms_fermi_velocity_1e5_m_per_s": 6.87, "resistivity_times_mean_free_path_1e-16_ohm_m2": 20.1, "lowest_plasma_frequency_eV": 3.57, "highest_plasma_frequency_eV": 4.61, "resistivity_times_mean_free_path_along_best_axis_1e-16_ohm_m2": 17.5, "resistivity_times_mean_free_path_along_worst_axis_1e-16_ohm_m2": 28.4}, "structure": {"cell": {"a": 4.367, "c": 10.843}, "sites": [["La", "2a", 0, 0, 0], ["Ag", "2a", 0, 0, 0.3637], ["Ga", "2a", 0, 0, 0.5974], ["Ga", "4b", 0, 0.5, 0.2367]], "relaxed_in": "r²SCAN", "starting_structure": "a calculated one from the Alexandria database"}, "ground_state": {"method": "r²SCAN", "program": "dft", "energy_above_hull_meV_per_atom": 33, "magnetic_order": "none"}, "notes_on_the_results": {"notes": ["The plasma frequency is 4.61 eV in the ab plane and 3.57 along c, with a root mean square of 4.29. On their own k-mesh, these sums have 0.31 states per eV and atom at the Fermi level.", "The resistivity times λ is 17.5 × 10⁻¹⁶ Ω m² in the ab plane and 28.4 along c, with a harmonic mean of 20.1.", "The remaining notes are on the crystal's structure and ground state.", "The crystal lies 33 meV per atom above another structure of this formula, one built by analogy with a form of SmAgGa₃, in space group I-4m2."]}, "run_times": {"this_property": ["r²SCAN single point with band energies, 3 runs (5 atoms, 512 k-points): from 17 s (bands at 180 k-points) to 26 s (bands at 320 k-points) on 4 vCPUs, summing to 61 s.", "BoltzTraP2, band interpolation and Boltzmann transport, 2 runs (5 atoms, 4 bands): 7 s (89 irreducible k-points) and 7 s (180 irreducible k-points) on 4 vCPUs (AMD EPYC).", "Together these used 5.0 vCPU-minutes."]}}